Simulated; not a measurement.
{"film": "amorphous Zr₂Al₂O₇", "guest": "Mg", "charge": "+2", "method": "Plane-wave PAW DFT in our DFT code, at Γ, in fixed periodic cells with one added atom of the guest. Many starts were proposed by a learned potential, and r²SCAN found every structure here, with a cutoff of 330 eV, coarse grids and a held total spin. Energies are single points at those structures, with a free spin and the program's search for lower electronic states, in r²SCAN, r²SCAN+rVV10 and PBEsol at 570 eV, and in HSE06 and DD-PBE0 at 510 eV. (The cutoffs are smooth, and the program's warnings quote their upper ends, 10% higher.) Another method may prefer another site, spin or path than r²SCAN's. DD-PBE0 is PBE0 with 1/ε∞ of exact exchange, here 0.26. A full shell with a wide gap was tested for a magnetic state only in r²SCAN. There is no spin–orbit coupling, and no thermal or zero-point term. A cell's highest filled and lowest empty Kohn–Sham levels are given where they lie at the guest, shifted for its images, which can put them outside the gap.", "cells": "The film is modelled by 6 periodic cells, with no surface, which were chosen from 8 for a low energy and a wide gap. First the learned potential PET-MAD-S 1.6 quenched them from the melt at a median rate of about 60 K/ps, with springs to keep hot anions from pairing. r²SCAN, in an earlier build of our DFT code, then aged each by keeping whichever of over 100 local disturbances lowered it, and r²SCAN+rVV10 relaxed it to zero stress. This record uses 2 of them.", "check_against_measurements": "This film and charge haven't been checked. In the method's main check, which it missed, singly charged ions' barriers in SiO₂ and As₂Se₃ were about a quarter too low. Six looser comparisons were from 56% too low to 31% too high, and four disputed or doubtful measurements were missed by factors of 2 to 9.", "known_errors": "Cells' barriers scatter by a median 21% of their mean. A missed chain leaves a barrier too high, and a missed site too low. Searched twice as hard from another seed, 11 barriers under 2.8 eV moved by a mean of 7% (37% at worst). Higher ones are usually too high: 11 moved by a mean of 12% (39% at worst), mostly downwards. The RPA, at r²SCAN's structures, differed from 113 full shells' barriers by a mean of 4%, and VASP's r²SCAN from 14 barriers by 1%. In cells four times as large, 9 barriers at charge +1 moved by a mean of 1.4%, and 3 other saddles weren't found again. Real films have rarer and deeper traps, and other defects, than a few small cells do.", "film_alone": {"atoms_in_a_cell": {"Al": 20, "O": 70, "Zr": 20}, "density_g_per_cm3": 4.74, "r²SCAN_permittivity_at_Γ_as_a_median_of_three_cells": {"static": 15.85, "optical": 3.91}, "gap_at_Γ_eV": {"r²SCAN": 4.27, "r²SCAN+rVV10": 4.26, "PBEsol": 3.74, "HSE06": 5.4, "DD-PBE0": 6.26}}, "definitions": "A cell's barrier is the highest top on the lowest chain of hops found that takes the guest from its lowest site to a site at least 10 Å away, and counts from the lowest site. The search, in r²SCAN, pulled the guest from the low sites in many directions, ran elastic bands between some of them, converged the saddles that mattered, and relaxed to both sides of each. The other methods were run only at the first site and r²SCAN's one or two highest tops, so they can miss their own highest. It's that atom's own barrier, with no field and no other defect. The charge is the whole cell's, and the barrier has no correction for its images. The film's strain energy is that of its atoms as they stand, with the guest taken away, over the untouched film. Its lasting change compares the last site with the first, each emptied and relaxed. Two of the film's atoms count as bonded up to 0.33 Å over their covalent radii's sum, unless both are Si, Ge, B or P and they share two or more N, O or C neighbours. A bond is listed as broken or made only if their distance also changes by over 0.5 Å, and a metal's contacts with metals, Si or Ge aren't listed.", "this_charge's_mean_energy_over_the_stablest_at_mid-gap_eV": {"r²SCAN": 0.0, "HSE06": 0.0}, "mean_barrier_eV": {"r²SCAN": 2.63, "r²SCAN+rVV10": 2.65, "PBEsol": 2.46, "HSE06": 2.62, "DD-PBE0": 2.63}, "methods_spread_percent_of_r²SCAN's": 7, "methods_agree_on_the_cells'_order": true, "rates": {"about": "log₁₀ of the rate a second of such a move, from each method's mean barrier, with an assumed prefactor of 10¹³ a second, no field, and the film and the charge unchanged. An error of 0.2 eV is 1.5 powers of ten at 400 °C.", "100 °C": {"r²SCAN": -22.5, "r²SCAN+rVV10": -22.8, "PBEsol": -20.2, "HSE06": -22.4, "DD-PBE0": -22.5, "r²SCAN's_slowest_and_fastest_cells": [-23.6, -21.5]}, "400 °C": {"r²SCAN": -6.7, "r²SCAN+rVV10": -6.8, "PBEsol": -5.4, "HSE06": -6.6, "DD-PBE0": -6.7, "r²SCAN's_slowest_and_fastest_cells": [-7.3, -6.1]}}, "by_cell": {"cell 1": {"search": "5 paths that a learned potential proposed, 208 pulls and 10 bands met 88 sites and 25 converged saddles, in 7,623 force calls, of which the last 3,736 gained little or nothing.", "barrier_eV": {"r²SCAN": 2.55, "r²SCAN+rVV10": 2.53, "PBEsol": 2.25, "HSE06": 2.63, "DD-PBE0": 2.64}, "r²SCAN": {"lowest_site": {"film's_bonds_changed": {"broken": {"Zr–O": 3}, "made": {"Al–O": 1, "Zr–O": 2}}, "neighbours_Å": "O 1.96, O 1.98, O 2.02, O 2.09, O 2.21, O 2.27, O 2.64", "guest's_Bader_charge_e": 1.75, "cell's_moment_μB": 0, "film's_strain_energy_eV": 2.46}, "highest_top": {"distance_from_the_lowest_site_Å": 9.9, "film's_bonds_changed_since_then": {"broken": {"Al–O": 1, "Zr–O": 2}, "made": {"Zr–O": 5}}, "neighbours_Å": "O 1.86, O 1.89, O 1.92, O 2.50", "guest's_Bader_charge_e": 1.73, "cell's_moment_μB": 0, "film's_strain_energy_eV": 3.09}, "hops": [{"neighbours_at_the_top_Å": "O 1.96, O 1.97, O 2.01, O 2.03, O 2.07, O 2.56", "neighbours_there_Å": "O 2.00, O 2.01, O 2.02, O 2.06, O 2.08", "guest_moves_Å": 0.4, "film's_largest_move_Å": 2.7, "lesser_sites_passed": 1}, {"neighbours_at_the_top_Å": "O 1.98, O 1.99, O 2.07, O 2.14, O 2.37, O 2.42", "neighbours_there_Å": "O 1.95, O 1.96, O 1.97, O 2.04, O 2.58", "guest_moves_Å": 1.5, "film's_largest_move_Å": 1.3, "lesser_sites_passed": 2}, {"neighbours_at_the_top_Å": "O 1.91, O 2.04, O 2.09, O 2.21, O 2.46", "neighbours_there_Å": "O 1.92, O 2.01, O 2.04, O 2.15, O 2.18, O 2.65", "guest_moves_Å": 3.3, "film's_largest_move_Å": 2.5, "lesser_sites_passed": 6}, {"top_is": "a site with next to no barrier beside it", "neighbours_at_the_top_Å": "O 1.81, O 1.88, O 1.95, O 1.98, Al 2.46", "neighbours_there_Å": "O 1.94, O 1.99, O 2.03, O 2.04, O 2.15, O 2.21", "guest_moves_Å": 3.9, "film's_largest_move_Å": 1.1, "lesser_sites_passed": 2}, {"neighbours_at_the_top_Å": "O 1.83, O 1.87, O 1.92, O 2.26", "neighbours_there_Å": "O 1.94, O 2.01, O 2.05, O 2.05, O 2.08, O 2.10, Al 2.50", "guest_moves_Å": 2.7, "film's_largest_move_Å": 0.4}, {"neighbours_at_the_top_Å": "O 1.86, O 1.89, O 1.92, O 2.50", "guest_moves_Å": 2.1, "film's_largest_move_Å": 0.4}], "film's_bonds_changed_at_the_end": {"broken": {"Al–O": 1, "Zr–O": 3}, "made": {"Zr–O": 4}}, "lasting_change_in_the_film_eV": -0.07}}, "cell 2": {"search": "13 paths that a learned potential proposed, 312 pulls and 15 bands met 121 sites and 64 converged saddles, in 11,808 force calls, of which the last 3,715 gained little or nothing.", "barrier_eV": {"r²SCAN": 2.71, "r²SCAN+rVV10": 2.76, "PBEsol": 2.67, "HSE06": 2.61, "DD-PBE0": 2.62}, "r²SCAN": {"lowest_site": {"film's_bonds_changed": {"broken": {"Zr–O": 3}, "made": {"Al–O": 1, "Zr–O": 3}}, "neighbours_Å": "O 1.99, O 2.02, O 2.03, O 2.04, O 2.52", "guest's_Bader_charge_e": 1.76, "cell's_moment_μB": 0, "film's_strain_energy_eV": 2.69}, "highest_top": {"distance_from_the_lowest_site_Å": 5.3, "film's_bonds_changed_since_then": {"broken": {"Zr–O": 2}, "made": {"Zr–O": 2}}, "guest's_Bader_charge_e": 1.75, "cell's_moment_μB": 0, "film's_strain_energy_eV": 2.74}, "hops": [{"top_eV": 2.19, "neighbours_at_the_top_Å": "O 1.89, O 1.97, O 2.02, O 2.08, O 2.18", "next_site_eV": 1.98, "neighbours_there_Å": "O 1.94, O 2.03, O 2.06, O 2.09, O 2.11, O 2.37", "guest_moves_Å": 2.6, "film's_largest_move_Å": 1.0, "lesser_sites_passed": 2}, {"top_eV": 2.71, "next_site_eV": 1.05, "neighbours_there_Å": "O 1.97, O 1.99, O 2.00, O 2.00, O 2.01", "guest_moves_Å": 4.9, "film's_largest_move_Å": 1.5, "lesser_sites_passed": 5}, {"top_eV": 2.52, "neighbours_at_the_top_Å": "O 1.85, O 1.87, O 1.97, O 2.12", "next_site_eV": 0.9, "neighbours_there_Å": "O 1.95, O 1.99, O 2.00, O 2.03, O 2.07", "guest_moves_Å": 4.3, "film's_largest_move_Å": 0.8, "lesser_sites_passed": 3}, {"top_eV": 2.7, "neighbours_at_the_top_Å": "O 1.90, O 1.94, O 1.96, O 2.16, O 2.47, O 2.50", "next_site_eV": 0.92, "neighbours_there_Å": "O 1.91, O 1.95, O 1.97, O 1.98, O 2.48, O 2.56", "guest_moves_Å": 3.5, "film's_largest_move_Å": 0.9, "lesser_sites_passed": 1}], "film's_bonds_changed_at_the_end": {"broken": {"Al–O": 2, "Zr–O": 2}, "made": {"Al–O": 1, "Zr–O": 2}}, "lasting_change_in_the_film_eV": -0.4}}}, "run_times": ["further relaxations at one charge, in r²SCAN at the searches' cutoff, in our DFT code, 2 runs (111 atoms): 1,005 to 1,069 s each on 8 vCPUs (AMD EPYC).", "a stretch of the search for hops, in r²SCAN at the searches' cutoff, in our DFT code, 4 runs (111 atoms): 3,797 to 6,196 s each on 16 vCPUs (AMD EPYC, Intel Xeon 6975P-C).", "searches for saddles and their ends with a learned potential, and not DFT, 4 runs (111 atoms): 548 to 675 s each on one shared H100.", "saddles from proposed paths, in r²SCAN at the searches' cutoff, in our DFT code, 2 runs (111 atoms): 2,218 to 4,351 s each on 8 vCPUs (AMD EPYC).", "single points in r²SCAN, with the search for lower states, in our DFT code, 8 runs (110 to 111 atoms): 120 to 1,617 s each on 8 vCPUs (AMD EPYC, Intel Xeon).", "single points in r²SCAN, then r²SCAN+rVV10, then PBEsol, with the search for lower states, in our DFT code, 6 runs (111 atoms): 93 to 612 s each on 8 vCPUs (AMD EPYC, AMD EPYC 9755, Intel Xeon).", "single points in HSE06, then DD-PBE0, with the search for lower states, in our DFT code, 6 runs (111 atoms): 15 to 21 s each on one H100.", "relaxations of the film with the guest taken out, in r²SCAN at the searches' cutoff, in our DFT code, 2 runs (110 atoms): 173 to 233 s each on 4 vCPUs (AMD EPYC 9755)."]}